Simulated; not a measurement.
{"formula": "La2MgZnTe5", "space_group": "Cmc2_1", "property": "point defect", "of": {"defect": "Zn on Mg's site"}, "method": {"name": "HSE06 supercell at one k-point, with the atoms held where r²SCAN+rVV10 left them after a search in PBEsol, and corrected for its size", "program": "VASP 6.6.1, with our DFT code for the band gap and the permittivities, and pydefect 0.10.1 for the correction"}, "notes": ["Charges from +2 to −4 were calculated, in a supercell of 54 atoms whose images lie 11.5 Å apart. There, at one mean-value k-point, away from Γ, VASP relaxed 24 defect structures with PBEsol, and then, with r²SCAN+rVV10, the best at each charge that the defect held. A relaxation stops, often at its first step in the second functional, once it is predicted to gain under 4 meV more in the first or 8 meV in the second, and that gain is counted. One that runs out of steps may have up to 50 meV left. The size correction (after Kumagai and Oba) uses a static permittivity of 19 to 20 by axis.", "An electron that might trap itself beside it wasn't sought. Only the nearest neighbours are listed, so longer bonds may be left out.", "The remaining notes are on the crystal's structure and ground state.", "Without spin–orbit coupling, a narrow gap in r²SCAN+rVV10 of a compound of Sb, Te, Hg or Tl can be too wide as well as too narrow.", "With spin–orbit coupling a gap in r²SCAN+rVV10 is usually too narrow, so it needn't be nearer the real one than the gap without."], "caution": "Some of these results are doubtful; see the notes after them.", "values": {"host_band_gap_eV": 1.37, "stable_charges": [0], "transition_levels": []}, "structure": {"cell": {"a": 4.366, "b": 19.011, "c": 12.95}, "sites": [["La", "4a", 0, 0.1132, 0], ["La", "4a", 0, 0.1307, 0.3839], ["Mg", "4a", 0, 0.2025, 0.6738], ["Zn", "4a", 0, 0.4367, 0.2318], ["Te", "4a", 0, 0.0468, 0.6246], ["Te", "4a", 0, 0.2861, 0.0231], ["Te", "4a", 0, 0.3103, 0.3335], ["Te", "4a", 0, 0.3544, 0.688], ["Te", "4a", 0, 0.4977, 0.9078]], "relaxed_in": "r²SCAN+rVV10", "starting_structure": "a calculated one from the Alexandria database"}, "ground_state": {"method": "r²SCAN+rVV10", "program": "our DFT code", "energy_above_hull_meV_per_atom": 21, "magnetic_order": "none"}, "notes_on_the_results": {"notes": ["VASP then ran HSE06 on two of the defect's structures and on the perfect cell, with the atoms held. Those are the states that were stable in r²SCAN or might become so, and the hybrid hasn't tested any other charge. The valence-band top is the perfect cell's highest level, moved by r²SCAN's step from its k-point to the true top, and the gap of 1.4 eV is HSE06's by our DFT code. These values leave out spin–orbit coupling, which narrows the ground state's gap by 0.20 eV.", "The defect is neutral at every Fermi level, with no level found in the gap. No positive state was found to be stable in the gap. No negative state was found to be stable in the gap (though the crossing (0/−1) lies only 0.40 eV inside the conduction band).", "Counting from the valence-band top, the study from r²SCAN+rVV10's energies, in the same gap, has no level in the gap.", "At a charge of 0, it has 5 Te at 2.68 to 3.24 Å, where Mg had 6 Te at 2.89 to 3.03 Å and 2 Zn at 3.51 Å (of which 2 Zn are now 3.73 Å away and 1 Te is now 3.32 Å away), and lies 0.4 Å off the site.", "Much of the conduction-band bottom lies on La, whose 4f levels r²SCAN+rVV10 misplaces, so the defect's levels are less sure than usual."], "on_the_method": {"known_error": "This sort of defect wasn't checked systematically, but donors' levels deeper than 0.1 eV were 0.3 eV from measured ones on average, and anion vacancies' 0.5 eV."}}, "run_times": {"this_property": ["Our DFT code, r²SCAN single point, 2 runs (18 atoms): 21 s (20 k-points) and 51 s (80 k-points) on 4 vCPUs (AMD EPYC).", "Our DFT code, r²SCAN single point with band energies (18 atoms, 20 k-points, bands at 48 k-points): 22 s on 16 vCPUs (AMD EPYC).", "Our DFT code, r²SCAN single point with band energies, 2 runs (18 atoms): 28 s (60 k-points, bands at 4 k-points) and 34 s (20 k-points, bands at 16 k-points) on 4 vCPUs (AMD EPYC).", "Our DFT code, HSE06 single point with band energies (18 atoms, 48 k-points, bands at 1 k-point): 13 min on 32 vCPUs (AMD EPYC).", "Our DFT code, r²SCAN DFPT Γ-point phonons, permittivity and Born charges with their ground state (18 atoms, 81 k-points, further k-points of its own for the field's response): 5.0 min on 16 vCPUs (AMD EPYC).", "pydefect, finite-size charge corrections, 26 runs: 2 to 4 s each on 4 vCPUs, summing to 55 s.", "Its runs, timed or not, include those on the perfect crystal, and the semilocal search for the defect's structures."]}}